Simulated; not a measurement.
{"formula": "Pd8ZnSb2", "space_group": "Immm", "property": "optical response and colour of a metal", "method": {"name": "r²SCAN", "program": "dft", "known_error": "In our tests on 21 metals, its reflectance near 633 nm missed the measured one by 4 percentage points in the median, but by 19 to 28 in copper, TiN and AuAl₂, and in an earlier test by 38 in VN."}, "notes": ["The spectrum is that of independent particles, without local fields or spin–orbit coupling. The free electrons' damping isn't calculated, but taken as 0.1 eV. The transitions between bands are smeared by 0.1 eV, and their lifetimes, which would smooth peaks and dips, are left out.", "A reflectance is a flat surface's at normal incidence, and the colour is that of its mirror reflection in daylight. They and ε are means over polarisations. The film is free-standing and has that mean ε, and the sunlight is AM1.5G. The sphere is far smaller than the wavelength, and a value for a range is a mean over photon energy.", "The lowest plasmon is taken as the first energy at which ε₁ rises through zero with an ε₂ under 2, or under 5 if that zero is sharp."], "structure": {"cell": {"a": 4.136, "b": 7.382, "c": 11.726}, "sites": [["Pd", "4g", 0, 0.2982, 0], ["Pd", "4i", 0, 0, 0.1398], ["Pd", "8l", 0, 0.232, 0.3403], ["Zn", "2b", 0, 0.5, 0.5], ["Sb", "4j", 0.5, 0, 0.3136]], "relaxed_in": "r²SCAN", "starting_structure": "a calculated one from the Alexandria database"}, "values": {"unscreened_plasma_energy_of_free_electrons_eV": 4.39, "least_unscreened_plasma_energy_over_polarisations_eV": 4.09, "polarisation_of_plasmon_and_onset": "along b", "lowest_plasmon_eV": null, "interband_onset_eV": null, "reflectance_percent": {"450 nm": 55, "550 nm": 60, "633 nm": 63, "650 nm": 64}, "permittivity_at_633_nm": {"ε1": -8.8, "ε2": 20}, "interband_ε2": {"0.5 eV": 54, "0.75 eV": 48, "1 eV": 43, "1.25 eV": 36, "1.5 eV": 27, "2 eV": 18, "3 eV": 9.1, "5 eV": 5.8}, "plasmonic_quality_−ε1/ε2_at_633_nm": 0.45, "colour_CIELAB": {"L*": 82, "a*": 0, "b*": 5, "C*": 5}, "sunlight_absorbed_by_an_opaque_piece_percent": 36, "daylight_through_a_10_nm_film_percent": 26, "width_of_hyperbolic_range_eV": 0.0, "absorption_of_a_small_sphere_in_water_um2_per_um3": {"400 to 700 nm": 20, "700 to 1350 nm": 4.4}, "mean_interband_ε2_from_800_to_2500_nm": 42}, "ground_state": {"method": "r²SCAN", "program": "dft", "energy_above_hull_meV_per_atom": 18, "magnetic_order": "none"}, "notes_on_the_results": {"notes": ["The free electrons' plasma energy is 4.39 eV (4.1 along a, 4.9 along b and 4.1 along c). The plasmon is given for light polarised along b, where the crystal conducts best. That polarisation's ε₁ first rises through zero at 4.04 eV, but with an ε₂ of 6.8 that is too damped to count as a plasmon. That polarisation has no plasmon up to 24 eV.", "For light polarised along b, the ε₂ of the transitions between bands is already over 1 at 0.3 eV, the lowest energy that is looked at, so no onset is given.", "At 633 nm, depending on the polarisation, it reflects 64% along a, 61% along b and 65% along c, a contrast of 3 points by the unrounded values.", "The absorption of a small sphere of it in water has no strong, clear peak between 0.5 and 5 eV, but rises to 67 μm² per μm³ by 5 eV. The sphere's plasmon needs ε₁ near −3.5 and a small ε₂.", "From 6.25 eV to 8 eV, the highest that is looked at, ε₁ is negative for one polarisation and positive for another, and that is the widest of several such stretches. But to count as hyperbolic it has to be larger in size than ε₂ in both, and no such range is 0.05 eV wide. Within that stretch it comes nearest at 7.13 eV, where ε is 0.45 + 4.6i along a, −0.45 + 4.6i along b and 0.24 + 4.4i along c."]}, "run_times": {"this_property": ["r²SCAN single point with independent-particle optics (11 atoms, 432 k-points, 189 bands, k·p interpolation between the k-points): 5.5 min on 4 vCPUs (AMD EPYC)."]}}